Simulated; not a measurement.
{"formula": "K2UPu2S6", "space_group": "C2/m", "property": "band gap", "method": {"name": "HSE06, without phonons or spin–orbit coupling", "program": "dft", "known_error": "We have no test on such magnets, and in our tests on four magnetic dioxides of actinides HSE06 missed the measured gap by 0.3 eV on average."}, "notes": ["The least direct gap is taken within one spin.", "HSE06 with spin–orbit coupling isn't set up here for magnets.", "Spin–orbit coupling, which is left out, splits a partly filled f shell, and may change this gap markedly.", "Coordinates of k are in the reciprocal axes of the conventional cell.", "The remaining notes are on the crystal's structure and ground state.", "A partly filled 5f shell has several states in r²SCAN, and a calculation can end in one that is up to 0.1 eV per atom above the lowest, with another gap and another ranking of the magnetic orders.", "The ground state's moments on uranium and plutonium are the spins alone, without the orbital moments that spin–orbit coupling brings. The real moments on uranium and plutonium, and their order, may be quite different, or they may vanish.", "r²SCAN puts the filled 5f levels of uranium and plutonium too high and the empty ones too low, so the real gap may be much wider than r²SCAN's.", "r²SCAN+rVV10 can choose the wrong magnetic order, or give one to a crystal that really has none."], "caution": "Some of these results are doubtful; see the notes after them.", "values": {"band_gap_eV": 2.3, "gap_type": "indirect", "valence_top_at": "Γ", "conduction_bottom_at": "zone-boundary point k = (0, 1, 0.5)", "least_direct_gap_eV": 2.38, "least_direct_gap_at": "zone-boundary point k = (0, 1, 0)", "band_gap_with_spin_orbit_eV": null}, "structure": {"cell": {"a": 7.064, "b": 12.334, "c": 7.683, "beta": 108.01}, "sites": [["K", "4g", 0, 0.1689, 0], ["U", "2c", 0, 0, 0.5], ["Pu", "4h", 0, 0.3336, 0.5], ["S", "4i", 0.2551, 0, 0.3012], ["S", "8j", 0.2284, 0.1647, 0.6989]], "relaxed_in": "r²SCAN+rVV10", "starting_structure": "a calculated one from the Alexandria database"}, "ground_state": {"method": "r²SCAN+rVV10", "program": "dft", "energy_above_hull_meV_per_atom": 33, "band_gap_eV": 0.32, "magnetic_order": "ferromagnetic", "kind_of_order_is_decided_in_this_method": false}, "notes_on_the_results": {"notes": ["Both edges belong to the majority spin.", "HSE06's state is the lower of two that were found with the d or f orbitals filled differently, by 4 meV per atom.", "The remaining notes are on the crystal's structure and ground state.", "The magnetic order is undecided, since the lowest states are too close to rank with confidence.", "The magnetic order is in doubt, since the runs that ranked the orders may have filled the orbitals differently."]}, "run_times": {"this_property": ["HSE06 single point with band energies, 2 runs (11 atoms, 3×3×3 k-mesh, bands at 6 k-points, spin-polarised): 9.7 to 33 min each on 16 vCPUs (AMD EPYC).", "PBEsol+U single point, 2 runs (11 atoms, 8 k-points, spin-polarised): 12 to 69 s each on 4 vCPUs (Intel Xeon).", "PBEsol+U search for the lowest filling of the orbitals (11 atoms, 8 k-points, spin-polarised, light settings): 4.4 min on 4 vCPUs (Intel Xeon).", "Together these used 12 vCPU-hours."]}}